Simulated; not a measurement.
{"formula": "TiRhIr4", "space_group": "Cmmm", "property": "Bader charges", "method": {"name": "r²SCAN, with Bader's analysis of the density", "program": "our DFT code", "known_error": "In our tests on over 100 crystals, our DFT code's and VASP's mean charges of an element differed by 0.01 e in the median, and by about 0.3 e at most, in perchlorates, where our DFT code's match a calculation with all the electrons."}, "notes": ["A Bader charge is not an oxidation state: in a salt it's usually smaller, and in an alloy it also counts how the atoms share the space.", "Our own script averages the atoms' charges, and gives any maximum of the density on a bond between two like atoms of a non-metal or metalloid to those atoms.", "Electrons between the atoms, as in an electride, count as an atom's unless the density has a maximum there.", "The values leave out spin–orbit coupling."], "values": {"mean_charges_e": {"Ti": 1.62, "Rh": -0.27, "Ir": -0.34}, "mean_basin_volumes_Å3": {"Ti": 8.4, "Rh": 14.5, "Ir": 15.6}}, "structure": {"cell": {"a": 3.831, "b": 11.6, "c": 3.84}, "sites": [["Ti", "2a", 0, 0, 0], ["Rh", "2c", 0.5, 0, 0.5], ["Ir", "4i", 0, 0.3358, 0], ["Ir", "4j", 0, 0.169, 0.5]], "relaxed_in": "r²SCAN", "starting_structure": "a calculated one from the Alexandria database"}, "ground_state": {"method": "r²SCAN", "program": "our DFT code", "energy_above_hull_meV_per_atom": 57, "magnetic_order": "none"}, "run_times": {"this_property": ["Our DFT code, r²SCAN single point with Bader charges (6 atoms, 972 k-points): 33 s on 4 vCPUs (Intel Xeon)."]}}